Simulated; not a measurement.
{"formula": "ZrGeSeS3", "space_group": "Cmc2_1", "property": "refractive index and optical absorption", "method": {"name": "r²SCAN+rVV10 by independent particles, moved to HSE06's gap, without excitons, local fields, phonons or spin–orbit coupling", "program": "dft", "known_error": "In our tests on 54 crystals with direct gaps over 1.2 eV, it missed the refractive index measured below the gap by 3% on average, while Abbe numbers were about a quarter too high, and absorption near the edge was often only half the measured."}, "notes": ["Local fields would lower the index and the absorption most for light polarised perpendicular to its layers. In our tests on four layered semiconductors, that index less the one within the layers was 0.2 to 0.6 too high, so a large birefringence may be half the real one, and a small one many times too small or of the wrong sign.", "The onsets share the error of HSE06's gap. In our tests on 150 semiconductors to which it gave 1 to 4 eV, HSE06 missed the measured gap by 0.3 eV on average, and was up to about 1 eV too narrow in ionic ones.", "Coordinates of k are in the reciprocal axes of the conventional cell."], "caution": "The crystal's structure or ground state is in some doubt; see the notes after the results.", "values": {"refractive_index_at_long_wavelengths": 2.87, "electronic_permittivity": 8.24, "refractive_index_at_589_nm": 3.39, "refractive_index_at_589_nm_by_polarisation": {"along a": 3.77, "along b": 2.89, "along c": 3.47}, "birefringence_at_long_wavelengths": 0.319, "birefringence_at_589_nm": 0.875, "abbe_number": null, "onset_of_direct_absorption_at_1_per_μm_eV": 1.56, "onset_above_band_gap_eV": 0.32, "onset_of_direct_absorption_at_10_per_μm_eV": 2.18, "direct_absorption_at_589_nm_per_μm": 6.1, "efficiency_of_an_ideal_solar_cell_0.5_μm_thick_by_direct_absorption_percent": 23.0}, "structure": {"cell": {"a": 3.624, "b": 14.328, "c": 10.374}, "sites": [["Zr", "4a", 0, 0.1512, 0], ["Ge", "4a", 0, 0.2805, 0.2076], ["Se", "4a", 0, 0.216, 0.4263], ["S", "4a", 0, 0.1177, 0.7422], ["S", "4a", 0, 0.4085, 0.6614], ["S", "4a", 0, 0.4793, 0.4863]], "relaxed_in": "r²SCAN+rVV10", "starting_structure": "a calculated one from the Open Quantum Materials Database"}, "ground_state": {"method": "r²SCAN+rVV10", "program": "dft", "energy_above_hull_meV_per_atom": 76, "magnetic_order": "none"}, "notes_on_the_results": {"notes": ["Every transition is moved up by 0.43 eV, which makes the least direct gap 1.34 eV, as in HSE06. The band gap in HSE06 is 1.24 eV, and without phonons nothing is absorbed between the two.", "The transition across r²SCAN+rVV10's least direct gap, at the zone-boundary point k = (0, 1, 0), is forbidden or nearly so: its Kane energy 2|p|²/m is under 0.01 eV. The first transition at that point whose mean Kane energy is 1 eV or more lies 0.67 eV higher.", "Some polarisation reaches 1 per μm at 1.48 eV, and at 1.70 eV all of them do, a spread of 0.21 eV. By axis, it is first reached at 1.69 eV along a, 1.70 eV along b and 1.48 eV along c.", "Up to 8 eV, the mean ε₂, smoothed by 0.1 eV, has peaks of 3.8 at 2.4 eV and 12 at 6.3 eV.", "Light of 589 nm lies above the direct gap, so the index there is the real part of a complex one, which we haven't tested and which can change fast with the wavelength. The mean index doesn't rise from 656 nm to 486, where it is 3.22 and 2.99, so it has no Abbe number.", "Sunlight (AM1.5G) offers 38.2 mA/cm² above the band gap of 1.24 eV, of which a film 500 nm thick on a mirror, with no reflection at its front, absorbs 26.9 by direct transitions. With only the radiative loss of a perfect absorber with that gap, a film's efficiency would be 23.0%.", "The remaining notes are on the crystal's structure and ground state.", "At its size, the gap in r²SCAN+rVV10 is typically 20 to 40% too narrow, by our tests, and can be under half the real one."]}, "run_times": {"this_property": ["HSE06 single point with band energies (12 atoms, 81 k-points, bands at 3 k-points): 51 s on 16 vCPUs (AMD EPYC).", "r²SCAN+rVV10 single point with independent-particle optics, 2 runs (12 atoms, 144 k-points): 58 s (1 k-point for the optics, 28 empty bands) and 10 min (61 empty bands, k·p interpolation between the k-points) on 4 vCPUs (AMD EPYC).", "Together these used 58 vCPU-minutes."]}}